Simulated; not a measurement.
{"formula": "MgNb2O6", "space_group": "Pbcn", "property": "the electronic and static permittivities, Born charges and optical vibrations at Γ", "method": {"name": "the dielectric response, starting from the crystal as relaxed in PBE", "program": "our DFT code", "run_in": "PBE", "as_run": ["Our DFT code calculated the response to a field and the vibrations at Γ by perturbation theory in PBE, for the relaxed crystal."], "by_quantity": ["birefringence: PBE, of the electrons alone, at long wavelengths; in size", "refractive index: PBE, of the electrons alone, at long wavelengths"], "in_general": "Perturbation theory gives the electronic permittivity and, except in most magnets, the Born charges. Where it can't take the ground state's functional, another stands in. Harmonic vibrations give the ions' part. Against measurements, r²SCAN's electronic permittivity was typically 5% off (HSE06's 2%), at worst 31% high or 66% low, and the top frequency 3%. Across 120 crystals, r²SCAN's static permittivity was typically 4% off below 20, and 21% above. Our DFT code gives the electrons' response and force constants. A repeat uses VASP. Our own scripts take slopes where runs give only forces or Berry phases, impose symmetry and sum rules, find the modes, and apply Gonze and Lee's formulas."}, "notes": ["Our DFT code calculated the response to a field and the vibrations at Γ by perturbation theory in PBE, for the relaxed crystal."], "values": {"electronic_permittivity": 4.86, "static_permittivity": 24.3, "refractive_index": 2.204, "birefringence": 0.219, "lowest_optical_vibration_at_Γ_in_cm⁻¹": 69, "highest_vibration_at_Γ_without_the_longitudinal_shift_in_cm⁻¹": 875, "highest_vibration_at_Γ_with_the_longitudinal_shift_in_cm⁻¹": 875}, "structure": {"cell": {"a": 14.331, "b": 5.79, "c": 5.067}, "sites": [["Mg", "4c", 0, 0.1662, 0.25], ["Nb", "8d", 0.1601, 0.3175, 0.746], ["O", "8d", 0.0794, 0.1177, 0.5919], ["O", "8d", 0.0966, 0.3951, 0.0689], ["O", "8d", 0.2446, 0.3724, 0.4178]], "relaxed_in": "PBE", "starting_structure": "a measured one from the Crystallography Open Database"}, "notes_on_the_results": {"notes": ["Electronic permittivity ε∞, with the ions held: 4.45 along a, 4.71 along b and 5.42 along c, with a mean of 4.86. Well below the gap and above the vibrations, the mean gives a refractive index of 2.204, and the birefringence is 0.219.", "Born charges in e, as means over directions: Mg +2.80 (principal values +2.33, +2.46 and +3.61), Nb +5.72 (principal values +4.40, +5.76 and +7.00), O1 −2.14 (principal values −3.83, −1.35 and −1.23), O2 −2.46 (principal values −4.14, −2.11 and −1.15), O3 −2.52 (principal values −4.39, −2.36 and −0.80).", "Static permittivity, with the ions free and the cell held: 15.5 along a, 22.1 along b and 35.3 along c, with a mean of 24.3. Of the 19.4 that the ions add to the mean, 3.96 comes from the vibration at 214 cm⁻¹ (kinetic energy 71% O and 20% Nb), 1.77 from that at 249 cm⁻¹ (52% O and 41% Mg) and 1.63 from that at 160 cm⁻¹ (77% Nb and 18% O). The lowest vibration that adds 0.1 or more is at 126 cm⁻¹ (87% Nb), and adds 1.00. The polar vibrations' mean frequency, weighted by what each adds and taken over inverse squares, is 223 cm⁻¹.", "Optical vibrations at Γ, without the longitudinal shift, run from 69 to 875 cm⁻¹, and number 105. The lowest one's kinetic energy is 75% Nb and 25% O, and the highest one's 87% O and 13% Nb. With the field that a long polar wave brings, the polar vibrations reach 871 cm⁻¹ at most, so the highest frequency is still the 875 of one that isn't polar."]}, "run_times": {"this_calculation": ["Our DFT code, PBE DFPT Γ-point phonons, permittivity and Born charges with their ground state (36 atoms, 24 k-points, 96-point k-mesh for the field's response in a reduced basis): 15 min on 16 vCPUs (Intel Xeon)."]}}